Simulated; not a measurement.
{"formula": "Mn2Rh3Sn", "space_group": "Cmmm", "property": "plasma frequency and Fermi velocity", "method": {"name": "r²SCAN", "program": "The DFT code and BoltzTraP2 26.3.1", "known_error": "In our tests on 28 metals, its plasma frequencies missed the measured ones by 13% in the median and were mostly too high, most of all in the magnets Fe and FeSn, at 1.7 and 2.6 times the measured."}, "notes": ["BoltzTraP2 interpolated the bands from 3702 irreducible k-points. The sums over the Fermi surface are at 300 K, without spin–orbit coupling. The plasma frequency is Drude's, unscreened. All electrons are taken to have one mean free path λ, which isn't calculated. Correlations that make electrons heavier are left out.", "These are the figures of the magnetic order that is given, and can change much with that order.", "The remaining notes are on the crystal's structure and ground state.", "r²SCAN can give a metal moments that are too large, or that the real one lacks, and can choose the wrong order.", "r²SCAN's large moments on Mn made several metals' volumes over 5% too large in our tests."], "values": {"plasma_frequency_eV": 3.78, "rms_fermi_velocity_1e5_m_per_s": 6.16, "resistivity_times_mean_free_path_1e-16_ohm_m2": 22.4, "lowest_plasma_frequency_eV": 3.24, "highest_plasma_frequency_eV": 4.11, "resistivity_times_mean_free_path_along_best_axis_1e-16_ohm_m2": 19.1, "resistivity_times_mean_free_path_along_worst_axis_1e-16_ohm_m2": 29.3, "spin_polarisation_of_current_percent": 27}, "structure": {"cell": {"a": 4.388, "b": 13.196, "c": 6.174}, "sites": [["Mn", "2a", 0, 0, 0], ["Mn", "2d", 0, 0, 0.5], ["Mn", "4i", 0, 0.3331, 0], ["Rh", "4l", 0, 0.5, 0.2418], ["Rh", "8n", 0, 0.1672, 0.2474], ["Sn", "4j", 0, 0.3394, 0.5]], "relaxed_in": "r²SCAN", "starting_structure": "a calculated one from the Alexandria database"}, "ground_state": {"method": "r²SCAN", "program": "dft", "energy_above_hull_meV_per_atom": 20, "magnetic_order": "ferromagnetic"}, "notes_on_the_results": {"notes": ["The plasma frequency is 4.11 eV along a, 3.94 along b and 3.24 along c, with a root mean square of 3.78.", "The resistivity times λ is 19.1 × 10⁻¹⁶ Ω m² along a, 21.1 along b and 29.3 along c, with a harmonic mean of 22.4.", "The mean plasma frequency is 3.01 eV for the majority spin and 2.28 eV for the minority spin, which add in squares. In these sums the two spins have 0.13 and 0.08 states per eV and atom, with root-mean-square velocities of 6.29 and 5.96 × 10⁵ m/s. With one relaxation time, the current's spin polarisation is 27%, in favour of the majority spin."]}, "run_times": {"this_property": ["r²SCAN single point with band energies, 22 runs (12 atoms, 480 k-points, spin-polarised): from 30 s (bands at 88 k-points) to 54 s (bands at 320 k-points) on 16 vCPUs (AMD EPYC), summing to 15 min.", "BoltzTraP2, band interpolation and Boltzmann transport, 4 runs (12 atoms, 12 bands): from 10 s (88 irreducible k-points) to 17 s (1,296 irreducible k-points) on 4 vCPUs (Intel Xeon), summing to 47 s.", "BoltzTraP2, band interpolation and Boltzmann transport (12 atoms, 12 bands, 3,702 irreducible k-points): 65 s on 32 vCPUs (AMD EPYC).", "Together these used 4.6 vCPU-hours."]}}